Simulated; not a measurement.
{"formula": "PrMoO4Br", "space_group": "P-1", "property": "refractive index and optical absorption", "method": {"name": "r²SCAN by independent particles, moved to HSE06's gap, without excitons, local fields, phonons or spin–orbit coupling", "program": "our DFT code"}, "notes": ["The 4f electrons of Pr are held in the core, so every transition from or to them is missing, and the real crystal can absorb light below these onsets.", "The onsets share the error of HSE06's gap. In our tests on 25 oxides of early transition metals to which it gave 2 to 4 eV, HSE06 missed the measured gap, mostly an edge of absorption, by 0.4 eV on average, and was usually too wide.", "Coordinates of k are in the reciprocal axes of the conventional cell.", "The remaining notes are on the crystal's structure and ground state.", "The crystal lies 9 meV per atom above another structure of this formula, one built by analogy with a form of LaMoO₄Br, in space group Pc.", "A real form can lie above another if it is made at high pressure or temperature. DFT can also misrank two forms, as r²SCAN puts rutile above anatase, and hcp Co above bcc.", "Pr is calculated as trivalent, with its 4f electrons held in the core, so their moment and levels are left out. Its PAW file is pslibrary's, regenerated with an added f projector that was set by agreement with VASP.", "Pr's filled 4f level can really lie above the anions' bands, and narrow the gap greatly.", "The gap in r²SCAN is usually too narrow, unless a real 4f level lies inside it."], "values": {"refractive_index_at_long_wavelengths": 1.98, "electronic_permittivity": 3.92, "refractive_index_at_589_nm": 2.03, "refractive_index_at_589_nm_by_polarisation": {"at 3° from b": 1.93, "nearly perpendicular to the bc plane": 2.06, "at 18° from c": 2.11}, "birefringence_at_long_wavelengths": 0.157, "birefringence_at_589_nm": 0.175, "abbe_number": 25, "onset_of_direct_absorption_at_1_per_μm_eV": 4.03, "onset_above_band_gap_eV": 0.88, "onset_of_direct_absorption_at_10_per_μm_eV": 4.63, "direct_absorption_at_589_nm_per_μm": 0, "efficiency_of_an_ideal_solar_cell_0.5_μm_thick_by_direct_absorption_percent": 0.4}, "structure": {"cell": {"a": 7.013, "b": 7.493, "c": 11.352, "alpha": 106.46, "beta": 106.72, "gamma": 92.34}, "sites": [["Pr", "2i", 0.1039, 0.3581, 0.2318], ["Pr", "2i", 0.1443, 0.1261, 0.7309], ["Mo", "2i", 0.2334, 0.82, 0.1341], ["Mo", "2i", 0.2742, 0.59, 0.6313], ["O", "2i", 0.1079, 0.0199, 0.1784], ["O", "2i", 0.1246, 0.6645, 0.1991], ["O", "2i", 0.1641, 0.7924, 0.6962], ["O", "2i", 0.1764, 0.7336, 0.9663], ["O", "2i", 0.1825, 0.5104, 0.4622], ["O", "2i", 0.1888, 0.4313, 0.7019], ["O", "2i", 0.4647, 0.3684, 0.3218], ["O", "2i", 0.4932, 0.8699, 0.2065], ["Br", "2i", 0.2451, 0.0373, 0.4818], ["Br", "2i", 0.3068, 0.2899, 0.0197]], "relaxed_in": "r²SCAN", "starting_structure": "a calculated one from the Materials Project"}, "ground_state": {"method": "r²SCAN", "program": "our DFT code", "energy_above_hull_meV_per_atom": 9, "magnetic_order_without_4f_moments": "none"}, "notes_on_the_results": {"notes": ["Every transition is moved up by 0.76 eV, which makes the least direct gap 3.49 eV, as in HSE06. The band gap in HSE06 is 3.15 eV, and without phonons nothing is absorbed between the two.", "The transition across r²SCAN's least direct gap, at a point near k = (0.12, 0.03, −0.3), is forbidden or nearly so: its Kane energy 2|p|²/m is under 0.01 eV. The first transition at that point whose mean Kane energy is 1 eV or more lies 2.30 eV higher.", "Direct absorption that is under 1 per μm, but can still matter in a thick piece, begins at the least direct gap of 3.49 eV.", "Some polarisation reaches 1 per μm at 3.70 eV, and at 4.09 eV all of them do, a spread of 0.39 eV. The first polarisation lies at 31° from a and the last at 44° from c, 85° apart.", "Up to 10 eV, the mean ε₂, smoothed, has peaks of 1.2 at 4.8 eV, 5.2 at 6.0 eV, 5.5 at 7.8 eV and 5.7 at 8.8 eV.", "Sunlight (AM1.5G) offers 1.2 mA/cm² above the band gap of 3.15 eV, of which a film 500 nm thick on a mirror, with no reflection at its front, absorbs 0.1 by direct transitions. With only the radiative loss of a perfect absorber with that gap, a film's efficiency would be 0.4%. With so indirect a gap a real film also absorbs with a phonon's help, as silicon does, and could be far more efficient."], "on_the_method": {"known_error": "We have no test with 4f electrons held in the core, and in our tests on 54 other crystals with direct gaps over 1.2 eV, it missed the refractive index measured below the gap by 3% on average."}}, "run_times": {"this_property": ["Our DFT code, HSE06 single point with band energies (28 atoms, 24 k-points, bands at 6 k-points): 8.3 min on 32 vCPUs (AMD EPYC).", "Our DFT code, r²SCAN single point with independent-particle optics, 2 runs (28 atoms, 40 k-points): 32 s (1 k-point for the optics, 90 empty bands) and 7.3 min (145 empty bands) on 16 vCPUs (AMD EPYC).", "Together these used 6.5 vCPU-hours."]}}